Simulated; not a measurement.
{"formula": "Ba2Au6SnSb", "space_group": "C2/m", "property": "Mössbauer parameters", "of": {"nucleus": "119Sn"}, "method": {"name": "r²SCAN", "program": "dft", "known_error": "In our tests its isomer shifts missed 27 measured ones by 0.12 mm/s on average, and its splittings were typically a quarter off, and too large for tin(II)."}, "notes": ["The parameters are for atoms at rest. Velocities are for the γ ray of 23.87 keV. The splitting has the sign of eQVzz, for the excited level's tabulated quadrupole moment Q of −132 mb (Stone, IAEA, INDC(NDS)-0833, 2021).", "The isomer shift is against CaSnO₃ or SnO₂, from the density at the nucleus by a straight line that is fitted to the measured shifts of 27 sites. How well it ranks similar crystals hasn't been tested.", "Spin–orbit coupling is left out, which can move the gradients at and beside Au, Sn and Sb. In our tests it moved some heavy elements' by next to nothing, and Bi's in Bi₂Se₃ by over half.", "Where the asymmetry is near 1, the signs and Vzz's axis say little."], "values": {"sites": {"Sn": {"isomer_shift_mm_per_s": 1.84, "quadrupole_splitting_mm_per_s": 0.61, "Vzz_1e21_V_per_m2": -6.64, "asymmetry": 0.82, "Vzz_axis": "along b"}}}, "structure": {"cell": {"a": 13.634, "b": 5.712, "c": 9.476, "beta": 133.52}, "sites": [["Ba", "4i", 0.2449, 0, 0.708], ["Au", "4i", 0.2495, 0, 0.0963], ["Au", "8j", 0.0047, 0.2521, 0.7604], ["Sn", "2a", 0, 0, 0], ["Sb", "2d", 0, 0.5, 0.5]], "relaxed_in": "r²SCAN", "starting_structure": "a calculated one from the Alexandria database"}, "ground_state": {"method": "r²SCAN", "program": "dft", "energy_above_hull_meV_per_atom": 115, "magnetic_order": "none"}, "notes_on_the_results": {"notes": ["By Löwdin's projections, Sn's valence shell holds 1.52 s and 3.04 p electrons, of which the p orbital along the axis of Vzz holds 1.06 electrons, and the two across it 0.99 each on average. These counts move charge from anions to cations, so they compare only between sites with like neighbours, and to about 0.03 electron. In our tests an imbalance of under 0.2 electron followed the gradient poorly. In a few test crystals an s electron was worth about +3.6 mm/s of shift, and a p electron −0.4."]}, "run_times": {"this_property": ["r²SCAN single point with electric field gradients, 2 runs (10 atoms): 63 s (1,440 k-points) and 75 s (768 k-points) on 16 vCPUs (Intel Xeon).", "r²SCAN single point (10 atoms, 360 k-points): 18 s on 16 vCPUs (AMD EPYC).", "Together these used 42 vCPU-minutes."]}}